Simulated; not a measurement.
{"film": "Rh", "face": "Rh(111)", "precursor": "Rh(cod)Cp", "co_reactants": ["N2O"], "abbreviations": {"cod": "1,5-cyclooctadiene, C8H12", "CpH": "cyclopentadiene, C5H6", "Cp": "cyclopentadienyl, C5H5"}, "about": "A calculated cycle of thermal atomic layer deposition (ALD), in growth on one face of the film itself, so it says nothing of nucleation on another material. Its values are calculated, and use a measurement only where they say so. The precursor and the process may never have been tried, and volatility wasn't calculated. * marks an adsorbed species, (g) a gas and (s) a solid. Formulas show which atoms are joined, and no multiple bonds.", "caveat": "In rev-vdW-DF2's tests of this slab with Cl, CO and an adatom, a finer k-mesh than the energies' moved an energy of adsorption by up to 0.01 eV (0.6%), a wider cell (where the site was the same) by 0.04 eV (2.1%), and more held layers by 0.06 eV (3.0%), where the percentages are of those energies' mean size. The clean slab has no moment in rev-vdW-DF2, but r²SCAN+rVV10 has a magnetic state that is 3 meV an atom lower, which isn't used.", "series": ["Thermal ALD on Rh(111) with N2O, in which the metal's precursor changes", "Thermal ALD on Rh(111) from Rh(cod)Cp, in which the co-reactant changes", "Thermal ALD from Rh(cod)Cp and N2O, in which the film or its face changes"], "conditions": "Rh(cod)Cp at 10 Pa for 2 s, then N2O at 100 Pa for 10 s, each followed by 5 s in vacuum.", "method": {"slab": "The slab was cut from the crystal at rev-vdW-DF2's lattice (a = 3.811 Å), and is 6.6 Å thick, with its lowest 50% of atoms held.", "dft": "Plane-wave PAW DFT in our DFT code. Each adsorbed fragment and each step was calculated alone on a slab about 11 to 14 Å wide. Learned potentials proposed poses and paths, and rev-vdW-DF2 gave the structures and the adsorbates' harmonic vibrations. r²SCAN+rVV10, optB88-vdW and RPBE are single points on those. optB88-vdW is close kin to rev-vdW-DF2, so their agreement shows little. RPBE has no dispersion, and can leave a molecule unbound on those structures, which acts as a false barrier to its landing, so its kinetics means little for bulky precursors. r²SCAN+rVV10 would make this slab a magnet, so for states with a moment it ran without spin, and rev-vdW-DF2's change with spin was added. ", "network": "The steps were listed by rule: the loss of each ligand, the scissions of small fragments, chosen transfers of H and of ligands, and the ways to volatile products. A step outside that list may be faster. A metal complex or silane that any of our cycles doses is taken only in the pose in which it lands, even where a step makes it on the face. Some have a form that is lower by 0.2 to about 2 eV, so such a step can be far too slow. A larger ligand breaks down only by the one or two routes that a rough search with the learned potential PET-MAD found easiest, and takes H in one order. That choice matters: for one Ru precursor, adding other cycles' carbon fragments cut the growth 7 to 600 times, and the precursor's own deposition thousands of times.", "rates": "Harmonic transition-state theory, on the adsorbates' own modes less a saddle's lowest, with those under 50 cm⁻¹ raised to that, and ideal gases with their full entropy. There's no tunnelling, and equivalent paths count once. Diffusion and a molecule's landing in its adsorbed state are assumed to have no barrier. An atom joins or leaves a solid, with no barrier, as a bare adatom. On a flat face a lone one usually lies well above the solid, so the last ligand may leave more easily at a real step or island. A metal atom can also do so with one of the face's O, as at a kink, and in a further run with one halogen. Either can give etching, which may or may not be real. Where DFT's layers of a compound film's own elements, or of Al or Zn, gather into islands, atoms also pass straight between those and the solids, which can speed etching as well as growth, though a step's values are a lone adatom's. Other atoms first have to leave theirs.", "simulation": "Our own mean-field rate equations, with 15 sites a nm² and nothing fitted to measurements, ran from the clean face for up to 100 cycles. Residues can go on building up for thousands, so even a growth that isn't marked as still changing may later fall, or stop. By-products never return, one with a metal, Si or B but no C or H leaves no faster than its vapour pressure in that functional allows (where it isn't also a reactant, and the calculated solids and 100 Pa of O2 can make it up; RPBE's is often many powers of ten above the others', and can give false etching), and the face keeps its structure. In a cycle, residues stay on top and block the face, and a solid that their chemical potentials favour is only noted. The precursor was also run by itself, on the steps that all its cycles on this face share, and once more with its metal's carbides, nitrides, oxides and phosphides free to grow and one atomic layer of the film within reach. Any carbon of its own can also become graphite, with no barrier, in a third such run, and in no other. In those three its own O, and its N except on a nitride, are crowded as its other fragments are. No other solid has a surface of its own, so the model can miss the growth of an oxide that ends a real window. The cycles ended sooner only where they repeated exactly, or were very slow to integrate. Any others are marked as still changing if their deposit varied by over 5% plus 0.005 atoms a nm² in the last 30, unless they swing. A swing's mean can depend on the time steps. Bare foreign adatoms that are under 1e-20 a site name no solid, unless the face also holds islands of them, or bare carbon chains.", "crowding": "A fragment's binding weakens as in DFT's layers of it, or of one with the same two or more atoms other than H, and steeply beyond the densest, which a small cell can make too sharp for a large ligand. Any other, and NH3, is raised by the layer's spreading pressure times its van der Waals footprint, and if it's volatile by at most its binding. Any attraction in DFT's layers is left out, unless single atoms gather into islands. A gas with a calculated vapour pressure counts as volatile above 1e-4 Pa, a sharp switch that can itself start or stop the growth. Only this cycle's own layers lend their curves, so another cycle on this face may crowd the same fragment differently. A molecule that may lie on top of the layer takes almost no room, so one that evaporates slowly can pile up past a layer. A metal complex's saddle is raised as its reactants are, and any other by the mean of its two sides. There are no hydrogen bonds between unlike species, so NH3 and H2O are hindered too much. In 5678 of our rev-vdW-DF2 calculations of a fragment or a saddle in a layer of another, made after this rule was chosen, the mean rise was 0.52 eV, and 0.80 eV by this rule, whose mean error was 0.50 eV (77% of the rises' mean size). 40% of those layers were of O, CO, Cl or F, and 75% on pure metals. A full layer can jam, since a step's products need their whole size in it, which can give a false lack of growth. Growth can be very sensitive to those sizes: making one residue 7% smaller cut one cycle's a hundredfold, and giving fragments that differ only in H their own sizes, in place of one, moved some onsets by over 200 K, in several functionals alike. The model also assumes that H crowds only H, that bare metal atoms crowd only each other, that a co-reactant's own O, N, halogen, Si, B, Al or Zn species crowd only each other (but for O beside a halide or oxide precursor), and that all the rest crowd each other. In DFT's layers those groups do crowd each other. The assumption stands in for a real layer's defects and for reactions on top of it, so the groups' amounts can add up to more than a real face holds. One further run has a single group. Where a layer was calculated in two cells, and its lone fragment binds more strongly in the wider one than in the narrower, that gain counts as part of the crowding here, also for the fragments that take its curve, and so isn't in the printed steps."}, "checks_against_measurements": ["This model missed our pass mark against published processes (70% of each outcome right, and temperatures within 50 K, better than guessing their median and 75% in order). So did an earlier version, whose cases guided its changes. It ran at its own doses, on flat faces, and is fitted to no case, but wasn't built blind to any. Growth counted, self-limited or not, at any temperature that the paper tried, unless one foreign solid stayed favoured. The figures are rev-vdW-DF2's. Its new cases are too few for a pass. Of 6 processes that grew the metal, it grew it in 3, but all of those are just old cases with one more dose. In 6 that grew an oxide or a nitride, it grew no metal, but nothing else either. For 7 precursors, its temperatures of decomposition were a mean 219 K from the published ones (42% of the absolute temperature; +162 K with its sign), or 120 K (23%; +40 K) if their carbon can become graphite, against 85 K for guessing their median. Many of the published ones are only upper bounds, and one is disputed. On the old cases, which are no test of the changes, it grew the metal in 19 of the 24 that did (RPBE in 4, and rev-vdW-DF2 in 2 if every adsorbate crowds every other), and wrongly in 3 of the 11 that didn't. It was off by 78 K (16%; +58 K) in 18 lowest reported temperatures of growth, against 47 K for guessing, and by 267 K (50%; +255 K) in 8 of decomposition, or 126 K (24%; +37 K) with graphite, against 86 K. Temperatures outside 50 to 650 °C count as those ends, and without graphite 9 of the 15 precursors didn't decompose below 650 °C. Most of the processes that grew the metal burn the ligands of Ru, Rh or Ir, and none confirms the model's growth from a chloride, or of a silicide or an aluminide.", "Against the tabulated enthalpies of 26 whole reactions of 12 precursors (halides, carbonyls and RuO₄), for each molecule of precursor, the mean absolute error was 1.57 eV (47% of the mean size) in rev-vdW-DF2, 1.59 (47%) in r²SCAN+rVV10, 1.94 (57%) in optB88-vdW and 1.76 (52%) in RPBE. Every one was too far uphill in every method, so the methods' spread doesn't show this error. VASP repeated three of them in all but RPBE, and was a further 0.05 to 0.36 eV uphill (2% to 13% of the error). In rev-vdW-DF2, 93 differences between them of over 0.3 eV (5.1 on average) were 15% off, and 95% had the right sign. So rev-vdW-DF2 missed our pass mark (0.5 eV and 15%). For 3 that burn two precursors' ligands, the mean absolute error was 5.53 eV (8.9% of the mean size) in rev-vdW-DF2, 4.46 (7.1%) in r²SCAN+rVV10, 5.67 (9.1%) in optB88-vdW and 4.88 (7.8%) in RPBE. So rev-vdW-DF2 missed our pass mark (the same).", "Against 15 barriers of small molecules on Ru, Rh, Ir and NiAl, derived from measurements (three are those of functionals that match molecular beams, one of them RPBE), the mean absolute error was 0.41 eV (46% of the mean size) in rev-vdW-DF2, 0.50 (55%) in r²SCAN+rVV10, 0.35 (39%) in optB88-vdW and 0.16 (18%) in RPBE. On average rev-vdW-DF2 put the 7 from the gas 0.56 eV (77%) too low, the 5 splittings on the surface 0.29 eV (31%) too low and the 3 recombinations 0.28 eV (22%) too high. In rev-vdW-DF2, 29 differences between them of over 0.2 eV (0.87 on average) were 58% off, and 86% had the right sign. So rev-vdW-DF2 missed our pass mark (0.2 eV and 25%, with differences under 50% off and 85% right in sign). RPBE met it. Trends between faces are barely tested. No measured case had a halogen, a precursor or a large ligand, or was on Mo or a silicide.", "Against 9 binding energies of H, O and small molecules on Ru, Rh and Ir, derived from measurements, the mean absolute error was 0.33 eV (29% of the mean size) in rev-vdW-DF2, 0.49 (43%) in r²SCAN+rVV10, 0.33 (29%) in optB88-vdW and 0.29 (25%) in RPBE. In rev-vdW-DF2, all of them were too strong. RPBE's error is mostly that of NH₃ and two alkanes, which it binds too weakly or not at all. In rev-vdW-DF2, 7 differences between them of over 0.2 eV (0.61 on average) were 25% off, and 100% had the right sign. So rev-vdW-DF2 missed our pass mark (0.2 eV and 25%, with differences under 50% off and 85% right in sign). Trends between faces are barely tested. No measured case had a halogen, a precursor or a large ligand, or was on Mo or a compound."], "this_network": {"fragments": 112, "steps": {"with a saddle": 192, "with an estimated top": 8, "left out for want of a value": 1}, "layers": 19, "left_out": ["CH2* + O* → CH* + OH*"]}, "how_steps_are_given": "Each functional's list is the reaction energy and the barrier (electronic, in eV), and log10 of the rate constant per second at 200, 300 and 400 °C. All are for the bare face, and count from reactants that lie apart, so crowding changes them. A rate is the constant times each reactant's coverage, and a landing's is for one site at its dose's pressure. The bonds and the prefactor are rev-vdW-DF2's, and the prefactor goes with the electronic barrier at 300 °C. The lists of fastest steps rank only scissions, chosen transfers and desorption, and not additions or most other reverse steps, which may be faster.", "cycle": {"simulation": "rev-vdW-DF2's at 350 °C", "outcome": "self-limited growth", "its last cycle's balance for each Rh atom, to two figures, without traces but with side reactions, which an endless supply of gas can make huge": "Rh(cod)Cp(g) + 29 N2O(g) → Rh(s) + 11 CO2(g) + 0.29 HCN(g) + 1.4 CO(g) + 4 H2(g) + 28 N2(g) + 0.36 NO(g) + 4.3 H2O(g)", "route": "One closed route along that cycle's net flows, for one unit of Rh. Others run beside it, so its net reaction needn't be the balance.", "net": {"reaction": "Rh(cod)Cp(g) + 29 N2O(g) → Rh(s) + 13 CO2(g) + 11/2 H2(g) + 29 N2(g) + 3 H2O(g)", "electronic energy, and free energy at 200, 300 and 400 °C with each gas at 1 bar, in eV": {"rev-vdW-DF2": [-66.5, -83.02, -85.99, -89.02], "r²SCAN+rVV10": [-69.42, -85.93, -88.9, -91.94], "optB88-vdW": [-69.26, -85.78, -88.75, -91.78], "RPBE": [-69.5, -86.02, -88.99, -92.02]}, "agreement": "The functionals agree on the sign at 300 °C, where they differ by up to 3.00 eV, or 3% of its mean size.", "by_other_methods": {"about": "Enthalpy at 298 K, partly from measurement. The gases and the solid's free atoms are in each method, in Gaussians, with rev-vdW-DF2's vibrations. The atoms condense by their elements' measured enthalpies of sublimation (CRC Handbook, 2000), and a compound forms from its elements in rev-vdW-DF2. It has no spin–orbit coupling, whose lowering of a heavy atom would put deposition further downhill. No rate or simulation uses it. Against the tabulated enthalpies of 12 reductions of gaseous halides and oxides by H₂, the mean absolute error was 0.46 eV (20% of the mean size) in ωB97M-V, 0.55 (23%) in ωB97M(2) and 0.35 (15%) in CCSD(T). So ωB97M-V missed our pass mark (0.5 eV and 15%). On the 26 reactions by which the slabs' methods were checked, the mean absolute error was 0.72 eV (21% of the mean size) in ωB97M-V, 0.85 (25%) in ωB97M(2) and 0.32 (9.4%) in CCSD(T). On the 3 that burn ligands, the mean absolute error was 1.68 eV (2.7% of the mean size) in ωB97M-V, 1.68 (2.7%) in ωB97M(2) and 0.32 (2.1%) in CCSD(T) (on the 1 that gave a value). No scored case had Rh or Ir.", "enthalpy_at_25_°C_eV": {"CCSD(T)": -88.34, "ωB97M-V": -88.51, "ωB97M(2)": -86.97}}}, "doses": [{"dose": "Rh(cod)Cp", "sum": "Rh(cod)Cp(g) + 2 O* → Rh(s) + 3 CCHCHC* + CO2(g) + 11/2 H2(g)", "steps": [{"step": "Rh(cod)Cp(g) → Rh(cod)(Cp)*", "rev-vdW-DF2": [-1.54, 0.0, 3.7, 3.6, 3.6], "r²SCAN+rVV10": [-1.93, 0.0, 3.7, 3.6, 3.6], "optB88-vdW": [-1.51, 0.0, 3.7, 3.6, 3.6], "RPBE": [0.18, 0.18, -3.3, -2.9, -2.5]}, {"step": "Rh(cod)(Cp)* → Rh(cyclo[CCHCHCHCH])(cod)* + H*", "rev-vdW-DF2": [-1.94, 0.51, 8.7, 9.4, 10.0], "r²SCAN+rVV10": [-2.09, 0.53, 8.5, 9.3, 9.8], "optB88-vdW": [-1.91, 0.46, 9.2, 9.8, 10.3], "RPBE": [-1.05, 0.65, 7.2, 8.2, 8.9], "bonds_at_the_saddle": "C–H 1.43 Å", "log10_prefactor": 13.9}, {"step": "Rh(cyclo[CCHCHCHCH])(cod)* → Rh(cod)* + cyclo[CCHCHCHCH]*", "rev-vdW-DF2": [0.57, 0.72, 5.7, 7.0, 7.9], "r²SCAN+rVV10": [0.56, 0.74, 5.5, 6.8, 7.8], "optB88-vdW": [0.55, 0.67, 6.2, 7.4, 8.3], "RPBE": [0.36, 0.54, 7.6, 8.6, 9.2], "bonds_at_the_saddle": "Rh–C 3.29 Å", "log10_prefactor": 13.3}, {"step": "Rh(cod)* → Rh(cyclo[CH2CH2CHCHCH2CHCHCH])* + H*", "rev-vdW-DF2": [0.12, 0.98, 3.3, 4.9, 6.0], "r²SCAN+rVV10": [0.09, 0.9, 4.1, 5.5, 6.6], "optB88-vdW": [0.18, 1.06, 2.4, 4.2, 5.4], "RPBE": [0.2, 1.36, -0.8, 1.5, 3.2], "bonds_at_the_saddle": "C–H 1.18 Å", "log10_prefactor": 13.5}, {"step": "Rh(cyclo[CH2CH2CHCHCH2CHCHCH])* → Rh* + cyclo[CH2CH2CHCHCH2CHCHCH]*", "note": "Its top is the highest of several saddles.", "rev-vdW-DF2": [0.19, 1.14, 1.4, 3.3, 4.5], "r²SCAN+rVV10": [-0.02, 1.01, 2.8, 4.4, 5.5], "optB88-vdW": [0.3, 1.21, 0.6, 2.6, 4.0], "RPBE": [1.02, 1.96, -7.3, -4.0, -1.6], "bonds_at_the_saddle": "Rh–C 2.02 Å", "log10_prefactor": 13.3}, {"step": "cyclo[CH2CH2CHCHCH2CHCHCH]* → cyclo[CH2CHCHCHCH2CHCHCH]* + H*", "rev-vdW-DF2": [-0.43, 0.4, 9.9, 10.5, 10.9], "r²SCAN+rVV10": [-0.5, 0.38, 10.1, 10.6, 11.0], "optB88-vdW": [-0.34, 0.5, 8.9, 9.6, 10.2], "RPBE": [-0.25, 0.55, 8.4, 9.2, 9.8], "bonds_at_the_saddle": "C–H 1.48 Å", "log10_prefactor": 14.0}, {"step": "cyclo[CH2CHCHCHCH2CHCHCH]* → cyclo[CCHCH2CHCHCHCH2CH]* + H*", "rev-vdW-DF2": [0.06, 0.55, 8.6, 9.4, 10.0], "r²SCAN+rVV10": [0.03, 0.55, 8.5, 9.3, 9.9], "optB88-vdW": [0.13, 0.62, 7.8, 8.7, 9.4], "RPBE": [0.11, 0.61, 7.9, 8.8, 9.5], "bonds_at_the_saddle": "C–H 1.62 Å", "log10_prefactor": 14.2}, {"step": "cyclo[CCHCH2CHCHCHCH2CH]* → cyclo[CCCH2CHCHCHCH2CH]* + H*", "rev-vdW-DF2": [-0.12, 0.45, 9.4, 10.1, 10.5], "r²SCAN+rVV10": [-0.14, 0.46, 9.3, 10.0, 10.4], "optB88-vdW": [-0.06, 0.51, 8.8, 9.5, 10.1], "RPBE": [-0.08, 0.5, 8.9, 9.6, 10.1], "bonds_at_the_saddle": "C–H 1.57 Å", "log10_prefactor": 14.0}, {"step": "cyclo[CCCH2CHCHCHCH2CH]* → cyclo[CCCH2CHCHCCH2CH]* + H*", "rev-vdW-DF2": [-0.08, 0.58, 8.2, 9.0, 9.6], "r²SCAN+rVV10": [-0.11, 0.59, 8.0, 8.9, 9.5], "optB88-vdW": [0.08, 0.73, 6.6, 7.7, 8.5], "RPBE": [0.13, 0.79, 6.0, 7.2, 8.1], "bonds_at_the_saddle": "C–H 1.52 Å", "log10_prefactor": 14.1}, {"step": "cyclo[CCCH2CHCHCCH2CH]* → cyclo[CCCH2CHCHCCHCH]* + H*", "rev-vdW-DF2": [-0.29, 0.53, 9.0, 9.7, 10.3], "r²SCAN+rVV10": [-0.36, 0.49, 9.4, 10.1, 10.6], "optB88-vdW": [-0.18, 0.66, 7.6, 8.6, 9.3], "RPBE": [-0.19, 0.64, 7.9, 8.8, 9.5], "bonds_at_the_saddle": "C–H 1.49 Å", "log10_prefactor": 14.4}, {"step": "cyclo[CCCH2CHCHCCHCH]* → cyclo[CCCHCHCCHCHCH]* + H*", "rev-vdW-DF2": [-0.32, 0.69, 7.0, 8.1, 8.8], "r²SCAN+rVV10": [-0.42, 0.64, 7.4, 8.4, 9.2], "optB88-vdW": [-0.28, 0.76, 6.1, 7.4, 8.3], "RPBE": [-0.28, 0.75, 6.2, 7.5, 8.3], "bonds_at_the_saddle": "C–H 1.48 Å", "log10_prefactor": 14.1}, {"step": "cyclo[CCCHCHCCHCHCH]* → CCHCHCHCCHCHC*", "rev-vdW-DF2": [-0.56, 0.98, 3.1, 4.8, 6.1], "r²SCAN+rVV10": [-0.74, 0.96, 3.2, 4.9, 6.2], "optB88-vdW": [-0.52, 1.02, 2.5, 4.4, 5.7], "RPBE": [-0.53, 1.0, 2.8, 4.6, 5.9], "bonds_at_the_saddle": "C–C 1.95 Å", "log10_prefactor": 13.4}, {"step": "CCHCHCHCCHCHC* → CHCHCHC* + CCHCHC*", "rev-vdW-DF2": [0.26, 1.37, -0.4, 2.1, 3.9], "r²SCAN+rVV10": [0.2, 1.45, -1.3, 1.3, 3.2], "optB88-vdW": [0.35, 1.34, -0.1, 2.3, 4.1], "RPBE": [0.24, 1.23, 1.1, 3.3, 4.9], "bonds_at_the_saddle": "C–C 1.98 Å", "log10_prefactor": 14.1}, {"step": "cyclo[CCHCHCHCH]* → CHCHCHCHC*", "rev-vdW-DF2": [-0.57, 0.85, 4.3, 5.8, 6.9], "r²SCAN+rVV10": [-0.67, 0.87, 4.1, 5.6, 6.7], "optB88-vdW": [-0.51, 0.9, 3.8, 5.4, 6.5], "RPBE": [-0.5, 0.89, 3.9, 5.4, 6.6], "bonds_at_the_saddle": "C–C 1.98 Å", "log10_prefactor": 13.3}, {"step": "CHCHCHCHC* → CCHCHCHC* + H*", "rev-vdW-DF2": [-0.23, 0.39, 10.6, 11.1, 11.6], "r²SCAN+rVV10": [-0.3, 0.35, 11.0, 11.5, 11.9], "optB88-vdW": [-0.21, 0.42, 10.2, 10.8, 11.3], "RPBE": [-0.27, 0.37, 10.8, 11.3, 11.7], "bonds_at_the_saddle": "C–H 1.50 Å", "log10_prefactor": 14.5}, {"step": "CCHCHCHC* + O* → CCHCHCHCO*", "rev-vdW-DF2": [0.28, 1.66, -4.6, -1.5, 0.6], "r²SCAN+rVV10": [0.32, 1.81, -6.2, -2.8, -0.5], "optB88-vdW": [0.32, 1.68, -4.8, -1.7, 0.5], "RPBE": [0.29, 1.7, -5.0, -1.9, 0.4], "bonds_at_the_saddle": "C–O 1.89 Å", "log10_prefactor": 13.1}, {"step": "CCHCHCHCO* → CHCHCHC* + CO*", "rev-vdW-DF2": [-0.66, 0.7, 6.7, 8.0, 8.8], "r²SCAN+rVV10": [-0.68, 0.77, 6.0, 7.3, 8.3], "optB88-vdW": [-0.6, 0.71, 6.6, 7.9, 8.8], "RPBE": [-0.77, 0.53, 8.6, 9.5, 10.1], "bonds_at_the_saddle": "C–C 1.82 Å", "log10_prefactor": 14.1}, {"step": "CHCHCHC* → CCHCHC* + H*", "times": "2", "rev-vdW-DF2": [-0.25, 0.33, 10.8, 11.2, 11.5], "r²SCAN+rVV10": [-0.31, 0.3, 11.0, 11.4, 11.7], "optB88-vdW": [-0.21, 0.38, 10.2, 10.7, 11.1], "RPBE": [-0.23, 0.36, 10.4, 10.9, 11.3], "bonds_at_the_saddle": "C–H 1.57 Å", "log10_prefactor": 14.1}, {"step": "CO* + O* → CO2*", "rev-vdW-DF2": [0.95, 1.43, -2.1, 0.6, 2.5], "r²SCAN+rVV10": [1.12, 1.54, -3.2, -0.3, 1.7], "optB88-vdW": [0.86, 1.39, -1.6, 1.0, 2.9], "RPBE": [0.38, 1.36, -1.2, 1.3, 3.1], "bonds_at_the_saddle": "O–C 1.78 Å", "log10_prefactor": 13.2}, {"step": "CO2* → CO2(g)", "rev-vdW-DF2": [0.17, 0.17, 12.3, 12.4, 12.5], "r²SCAN+rVV10": [0.27, 0.27, 11.3, 11.6, 11.8], "optB88-vdW": [0.23, 0.23, 11.7, 11.9, 12.1], "RPBE": [-0.11, 0.0, 13.0, 13.1, 13.1], "log10_prefactor": 14.0}, {"step": "2 H* → H2*, with no saddle by assumption", "times": "11/2", "note": "Many starts of H2* fell apart as they relaxed on the learned potential PET-MAD, so the simulation lets it split and rejoin with no saddle, beside any path that has one. DFT didn't test that.", "reaction_energy_eV": {"rev-vdW-DF2": 0.57, "r²SCAN+rVV10": 0.62, "optB88-vdW": 0.53, "RPBE": 0.53}}, {"step": "H2* → H2(g)", "times": "11/2", "rev-vdW-DF2": [9.4, 10.2, 10.7], "r²SCAN+rVV10": [0.65, 0.65, 7.4, 8.6, 9.3], "optB88-vdW": [0.39, 0.39, 10.3, 10.9, 11.3], "RPBE": [0.22, 0.22, 12.0, 12.3, 12.6], "log10_prefactor": 14.3}, {"step": "Rh* → Rh(s)", "reaction_energy_eV": {"rev-vdW-DF2": -1.55, "r²SCAN+rVV10": -1.62, "optB88-vdW": -1.47, "RPBE": -1.36}}]}, {"dose": "N2O", "sum": "3 CCHCHC* + 29 N2O(g) → 12 CO2(g) + 29 N2(g) + 3 H2O(g) + 2 O*", "steps": [{"step": "N2O(g) → N2O*", "times": "29", "rev-vdW-DF2": [-0.6, 0.0, 5.1, 5.0, 5.0], "r²SCAN+rVV10": [-0.79, 0.0, 5.1, 5.0, 5.0], "optB88-vdW": [-0.57, 0.0, 5.1, 5.0, 5.0], "RPBE": [0.22, 0.22, -0.8, -0.3, 0.1]}, {"step": "N2O* → N2* + O*", "times": "29", "rev-vdW-DF2": [-2.52, 0.21, 11.7, 12.1, 12.3], "r²SCAN+rVV10": [-2.7, 0.24, 11.3, 11.8, 12.1], "optB88-vdW": [-2.65, 0.1, 12.8, 13.0, 13.1], "RPBE": [-2.58, 0.17, 12.1, 12.4, 12.6], "bonds_at_the_saddle": "N–O 1.54 Å", "log10_prefactor": 13.9}, {"step": "N2* → N2(g)", "times": "29", "rev-vdW-DF2": [0.64, 0.64, 9.1, 10.1, 10.8], "r²SCAN+rVV10": [0.76, 0.76, 7.8, 9.0, 9.9], "optB88-vdW": [0.63, 0.63, 9.2, 10.2, 10.9], "RPBE": [0.21, 0.21, 13.0, 13.1, 13.1], "log10_prefactor": 15.7}, {"step": "CCHCHC* + O* → CCHCHCO*", "times": "3", "rev-vdW-DF2": [0.0, 1.73, -4.7, -1.5, 0.8], "r²SCAN+rVV10": [0.07, 1.94, -6.9, -3.3, -0.8], "optB88-vdW": [-0.02, 1.65, -3.8, -0.8, 1.4], "RPBE": [-0.1, 1.61, -3.4, -0.4, 1.7], "bonds_at_the_saddle": "C–O 1.89 Å", "log10_prefactor": 13.8}, {"step": "CCHCHCO* → CHCHC* + CO*", "times": "3", "rev-vdW-DF2": [-0.43, 0.87, 4.9, 6.5, 7.6], "r²SCAN+rVV10": [0.92, 4.3, 6.0, 7.2], "optB88-vdW": [-0.42, 0.87, 4.9, 6.5, 7.6], "RPBE": [-0.56, 0.68, 6.9, 8.1, 9.0], "bonds_at_the_saddle": "C–C 1.80 Å", "log10_prefactor": 14.1}, {"step": "CHCHC* → CCHC* + H*", "times": "3", "rev-vdW-DF2": [0.23, 0.75, 6.4, 7.6, 8.4], "r²SCAN+rVV10": [0.19, 0.75, 6.4, 7.6, 8.4], "optB88-vdW": [0.32, 0.84, 5.5, 6.8, 7.8], "RPBE": [0.29, 0.81, 5.8, 7.1, 8.0], "bonds_at_the_saddle": "C–H 1.63 Å", "log10_prefactor": 14.2}, {"step": "CCHC* → CHC* + C*", "times": "3", "rev-vdW-DF2": [-0.02, 1.13, 2.1, 4.2, 5.6], "r²SCAN+rVV10": [-0.18, 1.13, 2.2, 4.2, 5.6], "optB88-vdW": [0.04, 1.13, 2.2, 4.2, 5.6], "RPBE": [0.07, 1.18, 1.6, 3.7, 5.2], "bonds_at_the_saddle": "C–C 2.15 Å", "log10_prefactor": 14.1}, {"step": "CHC* → CH* + C*", "times": "3", "rev-vdW-DF2": [-0.45, 0.87, 3.6, 5.2, 6.3], "r²SCAN+rVV10": [-0.57, 0.85, 3.9, 5.4, 6.5], "optB88-vdW": [-0.45, 0.86, 3.7, 5.2, 6.3], "RPBE": [-0.42, 0.87, 3.6, 5.1, 6.3], "bonds_at_the_saddle": "C–C 2.29 Å", "log10_prefactor": 12.8}, {"step": "CH* → C* + H*", "times": "3", "rev-vdW-DF2": [0.28, 1.03, 3.5, 5.2, 6.4], "r²SCAN+rVV10": [0.17, 0.98, 3.9, 5.6, 6.8], "optB88-vdW": [0.35, 1.09, 2.8, 4.6, 5.9], "RPBE": [0.37, 1.1, 2.7, 4.5, 5.9], "bonds_at_the_saddle": "C–H 1.61 Å", "log10_prefactor": 14.2}, {"step": "C* + O* → CO*", "times": "9", "rev-vdW-DF2": [-0.96, 1.84, -6.1, -2.7, -0.3], "r²SCAN+rVV10": [-0.79, 2.03, -8.2, -4.4, -1.8], "optB88-vdW": [-1.0, 1.84, -6.1, -2.7, -0.3], "RPBE": [-1.24, 1.8, -5.7, -2.4, 0.0], "bonds_at_the_saddle": "C–O 1.86 Å", "log10_prefactor": 13.5}, {"step": "CO* + O* → CO2*", "times": "12", "values": "as above"}, {"step": "CO2* → CO2(g)", "times": "12", "values": "as above"}, {"step": "H* + O* → OH*", "times": "6", "rev-vdW-DF2": [0.29, 1.29, 0.6, 2.9, 4.5], "r²SCAN+rVV10": [0.29, 1.4, -0.6, 1.9, 3.7], "optB88-vdW": [0.25, 1.3, 0.4, 2.8, 4.4], "RPBE": [0.3, 1.27, 0.8, 3.1, 4.7], "bonds_at_the_saddle": "O–H 1.36 Å", "log10_prefactor": 14.2}, {"step": "2 OH* → H2O* + O*", "times": "3", "rev-vdW-DF2": [-0.26, 0.11, 12.1, 12.2, 12.2], "r²SCAN+rVV10": [-0.11, 0.26, 10.5, 10.9, 11.1], "optB88-vdW": [-0.26, 0.11, 12.1, 12.2, 12.2], "RPBE": [-0.53, 0.0, 13.0, 13.1, 13.1], "bonds_at_the_saddle": "O–H 1.32 Å, H–O 1.14 Å", "log10_prefactor": 13.2}, {"step": "H2O* → H2O(g)", "times": "3", "rev-vdW-DF2": [0.5, 0.5, 10.1, 10.8, 11.3], "r²SCAN+rVV10": [0.64, 0.64, 8.6, 9.6, 10.2], "optB88-vdW": [0.51, 0.51, 10.0, 10.7, 11.2], "RPBE": [0.08, 0.08, 13.0, 13.1, 13.1], "log10_prefactor": 15.2}]}]}, "competing_reactions": {"fastest_steps_of_each_reactant_and_ligand": {"Rh(cod)(Cp)*": [{"step": "Rh(cod)(Cp)* → Rh(cyclo[CCHCHCHCH])(cod)* + H*", "values": "as above"}, {"step": "Rh(cod)(Cp)* → Rh(cod)* + (Cp)*", "note": "Its top isn't a converged saddle, but is held where a learned potential's was.", "rev-vdW-DF2": [-2.05, 7.8, 8.6, 9.2], "r²SCAN+rVV10": [-2.19, 0.5, 7.6, 8.4, 9.0], "optB88-vdW": [-2.1, 0.4, 8.7, 9.3, 9.8], "RPBE": [-1.43, 0.6, 6.5, 7.5, 8.2], "log10_prefactor": 12.8}, {"step": "Rh(cod)(Cp)* → Rh(cyclo[CH2CH2CHCHCH2CHCHCH])(Cp)* + H*", "rev-vdW-DF2": [-1.56, 0.83, 5.7, 7.0, 8.0], "r²SCAN+rVV10": [-1.82, 0.88, 5.2, 6.6, 7.6], "optB88-vdW": [-1.47, 0.77, 6.3, 7.5, 8.4], "RPBE": [-0.27, 0.9, 5.0, 6.4, 7.5], "bonds_at_the_saddle": "C–H 1.56 Å", "log10_prefactor": 14.3}, {"step": "Rh(cod)(Cp)* → Rh(cod)Cp(g)", "rev-vdW-DF2": [1.54, 1.54, 1.6, 4.4, 6.3], "r²SCAN+rVV10": [1.93, 1.93, -2.5, 1.0, 3.5], "optB88-vdW": [1.51, 1.51, 2.0, 4.8, 6.6], "RPBE": [-0.18, 0.0, 13.0, 13.1, 13.1], "log10_prefactor": 18.0}], "N2O*": [{"step": "N2O* → N2* + O*", "values": "as above"}, {"step": "N2O* → N2O(g)", "rev-vdW-DF2": [0.6, 0.6, 10.1, 11.2, 11.9], "r²SCAN+rVV10": [0.79, 0.79, 8.1, 9.5, 10.5], "optB88-vdW": [0.57, 0.57, 10.4, 11.4, 12.1], "RPBE": [-0.22, 0.0, 13.0, 13.1, 13.1], "log10_prefactor": 16.5}, {"step": "N2O* → NO* + N*", "rev-vdW-DF2": [-1.91, 0.2, 10.8, 11.1, 11.3], "r²SCAN+rVV10": [-2.05, 0.16, 11.2, 11.4, 11.6], "optB88-vdW": [-1.86, 0.19, 10.8, 11.1, 11.3], "RPBE": [-1.74, 0.37, 8.9, 9.6, 10.0], "bonds_at_the_saddle": "N–N 1.62 Å", "log10_prefactor": 12.8}], "cod*": [{"step": "cod* → cyclo[CH2CH2CHCHCH2CHCHCH]* + H*", "rev-vdW-DF2": [-0.63, 0.23, 11.5, 11.7, 11.9], "r²SCAN+rVV10": [-0.7, 0.22, 11.5, 11.7, 11.9], "optB88-vdW": [-0.54, 0.31, 10.6, 11.0, 11.3], "RPBE": [-0.46, 0.35, 10.1, 10.6, 11.0], "bonds_at_the_saddle": "C–H 1.33 Å", "log10_prefactor": 13.7}, {"step": "cod* + O* → cyclo[CH2CH2CHCHCH2CHCHCH]* + OH*", "rev-vdW-DF2": [-0.34, 1.02, 3.6, 5.3, 6.5], "r²SCAN+rVV10": [-0.41, 1.09, 2.9, 4.7, 6.0], "optB88-vdW": [-0.29, 1.12, 2.6, 4.4, 5.8], "RPBE": [-0.16, 1.18, 1.9, 3.9, 5.3], "bonds_at_the_saddle": "C–H 1.42 Å, H–O 1.44 Å", "log10_prefactor": 14.3}, {"step": "cod* → cod(g)", "rev-vdW-DF2": [2.06, 2.06, -3.5, 0.4, 3.1], "r²SCAN+rVV10": [2.57, 2.57, -9.0, -4.1, -0.8], "optB88-vdW": [1.95, 1.95, -2.3, 1.3, 3.9], "RPBE": [-0.06, 0.0, 13.0, 13.1, 13.1], "log10_prefactor": 18.5}], "(Cp)*": [{"step": "(Cp)* → cyclo[CCHCHCHCH]* + H*", "rev-vdW-DF2": [0.69, 1.13, 2.8, 4.7, 6.0], "r²SCAN+rVV10": [0.66, 1.16, 2.6, 4.5, 5.9], "optB88-vdW": [0.74, 1.19, 2.3, 4.2, 5.6], "RPBE": [0.74, 1.19, 2.3, 4.2, 5.6], "bonds_at_the_saddle": "C–H 1.71 Å", "log10_prefactor": 14.7}, {"step": "(Cp)* → CHCHCHCHCH*", "rev-vdW-DF2": [0.36, 1.14, 1.6, 3.6, 5.0], "r²SCAN+rVV10": [0.31, 1.17, 1.3, 3.3, 4.8], "optB88-vdW": [0.44, 1.2, 0.9, 3.0, 4.5], "RPBE": [1.23, 0.6, 2.8, 4.3], "bonds_at_the_saddle": "C–C 1.99 Å", "log10_prefactor": 13.6}, {"step": "(Cp)* + O* → cyclo[CCHCHCHCH]* + OH*", "rev-vdW-DF2": [0.98, 1.73, -3.6, -0.7, 1.5], "r²SCAN+rVV10": [0.95, 1.82, -4.6, -1.4, 0.8], "optB88-vdW": [1.0, 1.76, -4.0, -0.9, 1.2], "RPBE": [1.04, 1.77, -4.0, -1.0, 1.2], "bonds_at_the_saddle": "C–H 1.57 Å, H–O 1.13 Å", "log10_prefactor": 14.6}]}, "the_precursor_alone": {"about": "One dose and purge of the precursor on the clean face at 400 °C, in rev-vdW-DF2's simulation.", "gases_given_off_less_taken_up_per_nm2": {"H2(g)": 7.0, "Rh(cod)Cp(g)": -1.3}, "left_on_each_nm2": {"CCHCHC*": 4.2, "C*": 0.19}, "one_of_its_routes": "Rh(cod)Cp(g) → Rh(s) + 13/4 CCHCHC* + 21/4 H2(g)", "steps": [{"step": "Rh(cod)Cp(g) → Rh(cod)(Cp)*", "values": "as above"}, {"step": "Rh(cod)(Cp)* → Rh(cyclo[CCHCHCHCH])(cod)* + H*", "values": "as above"}, {"step": "Rh(cyclo[CCHCHCHCH])(cod)* → Rh(cod)* + cyclo[CCHCHCHCH]*", "values": "as above"}, {"step": "Rh(cod)* → Rh(cyclo[CH2CH2CHCHCH2CHCHCH])* + H*", "values": "as above"}, {"step": "Rh(cyclo[CH2CH2CHCHCH2CHCHCH])* → Rh* + cyclo[CH2CH2CHCHCH2CHCHCH]*", "values": "as above"}, {"step": "cyclo[CH2CH2CHCHCH2CHCHCH]* → cyclo[CH2CHCHCHCH2CHCHCH]* + H*", "values": "as above"}, {"step": "cyclo[CH2CHCHCHCH2CHCHCH]* → cyclo[CCHCH2CHCHCHCH2CH]* + H*", "values": "as above"}, {"step": "cyclo[CCHCH2CHCHCHCH2CH]* → cyclo[CCCH2CHCHCHCH2CH]* + H*", "values": "as above"}, {"step": "cyclo[CCCH2CHCHCHCH2CH]* → cyclo[CCCH2CHCHCCH2CH]* + H*", "values": "as above"}, {"step": "cyclo[CCCH2CHCHCCH2CH]* → cyclo[CCCH2CHCHCCHCH]* + H*", "values": "as above"}, {"step": "cyclo[CCCH2CHCHCCHCH]* → cyclo[CCCHCHCCHCHCH]* + H*", "values": "as above"}, {"step": "cyclo[CCCHCHCCHCHCH]* → CCHCHCHCCHCHC*", "values": "as above"}, {"step": "cyclo[CCHCHCHCH]* → CHCHCHCHC*", "values": "as above"}, {"step": "CHCHCHCHC* → CCHCHCHC* + H*", "values": "as above"}, {"step": "CCHCHCHC* → CHCHCHC* + C*", "times": "3/4", "rev-vdW-DF2": [0.58, 1.68, -4.7, -1.6, 0.5], "r²SCAN+rVV10": [0.44, 1.68, -4.7, -1.7, 0.5], "optB88-vdW": [0.71, 1.69, -4.8, -1.8, 0.4], "RPBE": [0.76, 1.72, -5.2, -2.0, 0.2], "bonds_at_the_saddle": "C–C 2.31 Å", "log10_prefactor": 13.1}, {"step": "Rh* → Rh(s)", "values": "as above"}, {"step": "CCHCHCHCCHCHC* → CHCHCHC* + CCHCHC*", "times": "5/4", "values": "as above"}, {"step": "CHCHCHC* → CCHCHC* + H*", "times": "2", "values": "as above"}, {"step": "C* + H* → CH*", "times": "1/2", "rev-vdW-DF2": [-0.28, 0.74, 5.5, 6.9, 7.8], "r²SCAN+rVV10": [-0.17, 0.82, 4.7, 6.2, 7.3], "optB88-vdW": [-0.35, 0.74, 5.5, 6.9, 7.9], "RPBE": [-0.37, 0.73, 5.6, 7.0, 8.0], "bonds_at_the_saddle": "C–H 1.61 Å", "log10_prefactor": 13.4}, {"step": "CH* + C* → CHC*", "times": "1/4", "rev-vdW-DF2": [0.45, 1.33, -1.1, 1.3, 3.1], "r²SCAN+rVV10": [0.57, 1.42, -2.1, 0.5, 2.4], "optB88-vdW": [0.45, 1.31, -1.0, 1.5, 3.2], "RPBE": [0.42, 1.3, -0.8, 1.6, 3.3], "bonds_at_the_saddle": "C–C 2.29 Å", "log10_prefactor": 13.0}, {"step": "CHC* + CH* → CHCHC*", "times": "1/4", "rev-vdW-DF2": [0.07, 1.21, 0.1, 2.3, 3.9], "r²SCAN+rVV10": [0.16, 1.35, -1.4, 1.2, 2.9], "optB88-vdW": [0.0, 1.17, 0.5, 2.7, 4.2], "RPBE": [0.01, 1.19, 0.3, 2.5, 4.1], "bonds_at_the_saddle": "C–C 2.00 Å", "log10_prefactor": 13.0}, {"step": "CCHCHCHC* + CHCHC* → CCHCHCHCCHCHC*", "times": "1/4", "rev-vdW-DF2": [-0.22, 1.1, 1.2, 3.2, 4.7], "r²SCAN+rVV10": [-0.16, 1.21, -0.1, 2.2, 3.8], "optB88-vdW": [-0.2, 1.08, 1.4, 3.4, 4.8], "RPBE": [-0.06, 1.16, 0.5, 2.7, 4.2], "bonds_at_the_saddle": "C–C 2.01 Å", "log10_prefactor": 12.9}, {"step": "2 H* → H2*, with no saddle by assumption", "times": "21/4", "values": "as above"}, {"step": "H2* → H2(g)", "times": "21/4", "values": "as above"}]}, "by_thermodynamics": {"about": "Each reactant's most favourable overall reaction by itself or with the film, whatever its rate, among the calculated solids and this network's gases, by rev-vdW-DF2's free energy at 300 °C.", "Rh(cod)Cp": {"reaction": "Rh(cod)Cp(g) → Rh(s) + 35/4 C(s) + 17/4 CH4(g)", "electronic energy, and free energy at 200, 300 and 400 °C with each gas at 1 bar, in eV": {"rev-vdW-DF2": [-5.31, -7.59, -8.02, -8.43], "r²SCAN+rVV10": [-5.47, -7.75, -8.17, -8.58], "optB88-vdW": [-5.5, -7.78, -8.2, -8.61], "RPBE": [-4.63, -6.91, -7.34, -7.74]}, "agreement": "The functionals agree on the sign at 300 °C, where they differ by up to 0.86 eV, or 11% of its mean size."}, "N2O": {"reaction": "1/2 Rh(s) + N2O(g) → 1/2 RhO2(s) + N2(g)", "electronic energy, and free energy at 200, 300 and 400 °C with each gas at 1 bar, in eV": {"rev-vdW-DF2": [-1.69, -1.63, -1.61, -1.59], "r²SCAN+rVV10": [-1.93, -1.86, -1.84, -1.83], "optB88-vdW": [-1.89, -1.82, -1.8, -1.79], "RPBE": [-1.31, -1.25, -1.23, -1.21]}, "agreement": "The functionals agree on the sign at 300 °C, where they differ by up to 0.61 eV, or 38% of its mean size."}}, "decomposition_in_the_gas": {"method": "Single points in Gaussian bases in our DFT code, on PBE0-D3(BJ) structures, for the single steps that a search with the learned potential OrbMol-v2 found likeliest. Saddles have transition-state theory's rates, and bonds that break without one a ceiling, from rejoining at every collision. The rates are for 10 Pa of the vapour in 100 Pa of N2, and are forward ones alone, so less is lost where the products rejoin. Surfaces, chains and routes of several steps aren't counted, and can be far faster. Against 5 measured rates of silanes' and aluminium alkyls' eliminations at high pressure, the rates were off by a mean factor of 18.1 in ωB97M-V, 19.8 in PBE0-D3(BJ) and 86.0 in r²SCAN-D4. As free-energy barriers, in ωB97M-V, 8 differences between them of over 0.2 eV (0.68 on average) were 29% off, and 100% had the right sign. So ωB97M-V missed our pass mark (tenfold, with differences under 50% off and 85% right in sign). No transition metal's rate was checked, nor the slowing at low pressure. These rates aren't in the simulation.", "Rh(cod)Cp": {"fastest_at_400_°C": "Rh(cod)Cp → RhCp + cod", "doubts": ["A cyclic diene can pass its hydrogens to the metal and on to another ligand, or lose them as H2, in several steps, which the total lacks.", "Some of these results are doubtful; see the notes after them."], "log10 of a ceiling on the calculated channels' forward rate per second at 200, 300 and 400 °C": {"ωB97M-V": [-16.3, -9.9, -5.5], "PBE0-D3(BJ)": [-18.6, -11.9, -7.1], "r²SCAN-D4": [-21.1, -14.0, -8.9], "ωB97M(2)": [-23.5, -15.9, -10.6], "CCSD(T)": [-22.4, -15.0, -9.7]}, "notes_on_the_results": {"doubts": ["The fastest channel, Rh(cod)Cp → RhCp + cod, needs a change of spin, so its real rate may be lower by many powers of ten.", "ωB97M-V's energy of Rh(cod)Cp → RhCp + cod is 55 kJ/mol below CCSD(T)'s 396 (both electronic), so the main value is unsure."]}}, "N2O": {"fastest_at_400_°C": "N2O → N2 + O", "doubts": ["Some of these results are doubtful; see the notes after them."], "log10 of a ceiling on the calculated channels' forward rate per second at 200, 300 and 400 °C": {"ωB97M-V": [-8.2, -5.2, -3.2], "PBE0-D3(BJ)": [-12.3, -8.5, -5.9], "r²SCAN-D4": [-14.2, -10.2, -7.3], "ωB97M(2)": [-8.5, -5.5, -3.4], "CCSD(T)": [-7.4, -4.6, -2.6]}, "notes_on_the_results": {"doubts": ["The fastest channel, N2O → N2 + O, needs a change of spin, so its real rate may be lower by many powers of ten."]}}}}, "simulated_growth": {"about": "Simulated every 25 °C. Growth is the metal's atoms a nm² in the last cycle, and counts from 0.15. It's unlimited, as in chemical vapour deposition, if it's over 30 or if a dose of the precursor by itself still deposits over a quarter as much after 200 to 1,900 s of it, on the shared steps, which lack any traps or routes that this cycle's add. That deposit may then still be changing, by tenfold or more. What one reactant deposits otherwise is named at about that share, and etching is a net loss of the metal. Such rates assume an endless supply of gas. Self-limited growth needn't be saturated, since the cycle may clear the residues that stop a reactant by itself. A window is where growth is self-limited, the metal's share of the deposit is within 9 at.% of the film's, the precursor doesn't go on depositing with its residues, and no foreign solid is named. One is named only if it's favoured at the end of every dose (in unlimited growth, of the precursor's), among the elements and the incomplete set of compounds, nearly all binary, that were calculated. The face also has to hold over one atom a nm² of each of its foreign elements, even if only in whole ligands, so a solid may be favoured within a window too. Of several, the one that gains most for each of its atoms is named, though another may be more stable. Where the cycles swing, and no solid passes that test in all of them, one that passes it in over half of them is named. Wherever growth passed those tests as self-limited, up to five cycles were also run with the precursor's dose 100 times as long, and likewise with that of any co-reactant with Al or Zn. The precursor's part of a deposit is its metal, and that co-reactant's is all the rest. Unless that part was then under 4.5 atoms a nm², or under 7.5 times the usual growth, whole runs followed with the dose 10 and 100 times as long, and one that swings gives its mean. A rise from one length to the next is steep if each usual dose's length adds over 0.15 atoms a nm², and over a quarter of the usual growth. Growth doesn't count as self-limited where that part passes 45 atoms a nm² (80 for the precursor on a metal, with a co-reactant of Si or B, or with one of Al or Zn where the precursor alone deposits under 0.15) with or after a steep rise, even if it then levels off. Where the hundredfold dose gave under 45, but over 13.5 and over 22.5 times the usual growth, a dose 1,000 times as long was run too, which counts only if its own rise is steep. All those runs start from the clean face, which a longer dose can poison sooner, so a rise can be missed. The amounts are given up to 400 °C, and not for the further runs. All four functionals put every checked deposition from a halide, a carbonyl or RuO4 too far uphill, by about half of its enthalpy's mean size, so a lack of growth, or etching, may be false even where they agree.", "doubt": "The precursor's carbon has no sink in the model's main runs, so any that stays shuts the face, and limits the growth by assumption. A lack of deposition by the precursor alone, or a window's upper end, is therefore no sign that it's stable. In the other limit, if its carbon can also become graphite with no barrier, which may be too easy, the precursor alone first goes on depositing at 375 °C in rev-vdW-DF2. Only bare C atoms and chains become graphite, so any other fragments can jam the face, and delay that by over 100 K. At 250 °C in r²SCAN+rVV10 the cycles don't settle, but swing, and their mean is given. Such swings need the model's uniform layer, and may not be real. Whether rev-vdW-DF2 has a window rests on which adsorbates are assumed to crowd each other.", "rev-vdW-DF2": {"outcomes": {"50 to 200 °C": "no growth of Rh, with solid C favoured", "225 to 250 °C": "self-limited growth, with solid C favoured", "275 to 650 °C": "self-limited growth"}, "°C": [100, 150, 200, 250, 300, 350, 400], "Rh in a cycle": [0, 0, 0.12, 0.7, 1.5, 1.5, 1.7], "Rh from the precursor alone, with no sink for its carbon": [0, 0, 0, 0, 0, 0, 0], "Rh from the precursor alone, if its residues can form solids, and its carbon graphite, with no barrier": [0, 0, 0, 0, 0, 0, 1.6], "still_changing_in_the_last_cycle": "225 to 250 °C", "C left in broken ligands by its first dose": [8.2, 8.2, 9.7, 18, 18, 18, 17], "at_200_°C_where_the_cycles_give_no_growth": {"left_on_each_nm2": {"O*": 5.6, "CCHCHC*": 3.9, "NO*": 1.1, "N*": 0.83}, "most_limiting_step": "CCHCHC* + O* → CCHCHCO*, in the dose and purge of N2O. Its barrier on the bare face is 1.73 eV. Made ten times faster both ways, it raises the growth a few cycles later from 0.12 to 0.45, the most of 40 tried that pile up no residue. Over the last 20 of 200 more cycles the mean growth is 0.2 with that haste, and 0.099 without."}}, "r²SCAN+rVV10": {"outcomes": {"50 to 250 °C": "no growth of Rh, with solid C favoured", "275 to 300 °C": "self-limited growth, with solid C favoured", "325 to 650 °C": "self-limited growth"}, "°C": [100, 150, 200, 250, 300, 350, 400], "Rh in a cycle": [0, 0, 0, 0.095, 1.2, 1.5, 1.5], "Rh from the precursor alone, with no sink for its carbon": [0, 0, 0, 0, 0, 0, 0], "Rh from the precursor alone, if its residues can form solids, and its carbon graphite, with no barrier": [0, 0, 0, 0, 0, 0, 0.73], "where_the_layer_swings_from_cycle_to_cycle_so_that_the_last_ones'_mean_is_given": "250 °C", "C left in broken ligands by its first dose": [8.3, 8.7, 10, 18, 18, 18, 18], "at_250_°C_where_the_cycles_give_no_growth": {"left_on_each_nm2": {"O*": 7.0, "CCHCHC*": 3.6, "CCHC*": 0.69, "N*": 0.63}}}, "optB88-vdW": {"outcomes": {"50 to 175 °C": "no growth of Rh, with solid C favoured", "200 to 225 °C": "self-limited growth, with solid C favoured", "250 to 650 °C": "self-limited growth"}, "°C": [100, 150, 200, 250, 300, 350, 400], "Rh in a cycle": [0, 0, 0.63, 1.6, 1.6, 1.7, 1.8], "Rh from the precursor alone, with no sink for its carbon": [0, 0, 0.023, 0, 0, 0, 0], "Rh from the precursor alone, if its residues can form solids, and its carbon graphite, with no barrier": [0, 0, 0.023, 0, 0, 0.0087, 0.7], "C left in broken ligands by its first dose": [8.4, 8.6, 9.2, 18, 18, 18, 18], "at_175_°C_where_the_cycles_give_no_growth": {"left_on_each_nm2": {"O*": 7.8, "RhO(cod)*": 1.4, "CCHCHC*": 1.2, "CH*": 0.2}, "most_limiting_step": "Rh(cod)* → Rh(cyclo[CH2CH2CHCHCH2CHCHCH])* + H*, in the dose and purge of Rh(cod)Cp. Its barrier on the bare face is 1.06 eV. Made ten times faster both ways, it raises the growth a few cycles later from 0.14 to 0.23, the most of 41 tried that pile up no residue. Over the last 20 of 200 more cycles the mean growth is 0.21 with that haste, and 0.13 without."}}, "RPBE": {"outcomes": {"50 to 650 °C": "no growth of Rh"}, "°C": [100, 150, 200, 250, 300, 350, 400], "Rh in a cycle": [0, 0, 0, 0, 0, 0, 0], "Rh from the precursor alone, with no sink for its carbon": [0, 0, 0, 0, 0, 0, 0], "Rh from the precursor alone, if its residues can form solids, and its carbon graphite, with no barrier": [0, 0, 0, 0, 0, 0, 0], "C left in broken ligands by its first dose": [0, 0, 0, 0, 0, 0, 0], "at_400_°C_where_the_cycles_give_no_growth": {"left_on_each_nm2": {"O*": 6.8}, "most_limiting_step": "Rh(cod)(Cp)* → Rh(cyclo[CCHCHCHCH])(cod)* + H*, in the dose and purge of Rh(cod)Cp. Its barrier on the bare face is 0.65 eV. Made ten times faster both ways, it raises the growth a few cycles later from -4.6e-06 to 3.6e-05, the most of 42 tried that pile up no residue. Over the last 20 of 200 more cycles the mean growth is 4.6e-05 with that haste, and -4.6e-06 without."}}, "rev-vdW-DF2, if every adsorbate crowds every other": {"50 to 250 °C": "no growth of Rh, with solid C favoured", "275 to 325 °C": "self-limited growth, with solid C favoured", "350 to 400 °C": "no growth of Rh, with solid RhO2 favoured", "425 to 650 °C": "self-limited growth"}}, "one_simulated_cycle": {"about": "Cycle 6 of rev-vdW-DF2's simulation at 350 °C, on each nm². Only the largest amounts are given.", "doses": [{"dose": "Rh(cod)Cp", "gases_given_off_less_taken_up": {"H2(g)": 5.9, "H2O(g)": 2.8, "CO(g)": 2.0, "Rh(cod)Cp(g)": -1.5, "CO2(g)": 1.2, "HCN(g)": 0.31}, "left_after_its_purge": {"CCHCHC*": 4.0, "O*": 1.1, "C*": 0.33}}, {"dose": "N2O", "gases_given_off_less_taken_up": {"N2O(g)": -44, "N2(g)": 43, "CO2(g)": 16, "H2O(g)": 3.7, "NO(g)": 0.54, "H2(g)": 0.27, "HCN(g)": 0.13}, "left_after_its_purge": {"O*": 8.3, "CN*": 0.31}}]}, "simulated_window_up_to_400_°C": {"rev-vdW-DF2": "275 to 400 °C", "r²SCAN+rVV10": "325 to 400 °C", "optB88-vdW": "250 to 400 °C", "RPBE": "none", "agreement": "The functionals disagree on whether there is one.", "rev-vdW-DF2, if every adsorbate crowds every other": "none", "rev-vdW-DF2, if the steps whose tops weren't found have no barrier": "275 to 400 °C", "what the precursor's own deposition leaves of each window if its carbon can also become graphite with no barrier": {"rev-vdW-DF2": "275 to 350 °C", "r²SCAN+rVV10": "325 to 375 °C", "optB88-vdW": "250 to 375 °C"}, "caveat": "Within rev-vdW-DF2's window, a long dose of the precursor by itself favours solid C. It might go on decomposing on that solid, which the model can't show, so a real window may end far lower.", "solids_within_a_cycle": "At 350 °C rev-vdW-DF2 favours solid C after Rh(cod)Cp, by 0.73 eV an atom; and RhO2 after N2O, by 0.07 eV an atom. The model keeps such atoms on top, for another dose to remove, so a real film may be less pure, or that solid.", "self-limited growth, without the window's other conditions": {"rev-vdW-DF2": "225 to 400 °C", "r²SCAN+rVV10": "275 to 400 °C", "optB88-vdW": "200 to 400 °C", "RPBE": "none"}}}